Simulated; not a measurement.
{"formula": "MnZrO3", "space_group": "P6_3cm", "property": "magnetic ground state among collinear orders", "method": {"name": "r²SCAN+U (U = 1.7 eV on Mn)", "program": "dft", "known_error": "On oxides and halides with a U in our tests, it told rightly whether a magnet has a net moment or is an antiferromagnet in 158 of 184, missed measured ordered moments by 0.3 μB on average, and gave an order to 10 of 11 that really have none. Its competing phases and elements may have used any of our builds. Put on one zero, their energies agreed within 0.13 meV per atom in nine of ten, but about one magnetic run in fifty ended in another state."}, "notes": ["The moments are spins alone, and a site's is that within a sphere whose radius is about 0.4 of its atom's shortest bond.", "A label such as O1 counts that element's sites, in the structure's order.", "In our tests on oxides of divalent Mn or Ni, the gap in r²SCAN with a U was mostly too narrow, by up to 1.8 eV."], "caution": "Some of these results are doubtful; see the notes after them.", "values": {"magnetic_order": "ferrimagnetic", "kind_of_order_is_decided_in_this_method": false, "net_moment_μB_per_formula_unit": 1.67, "magnetisation_T": 0.32, "site_moments_μB": {"Mn": [4.08, -4.05], "O1": 0.04, "O2": 0.04, "O4": [0.03, -0.03]}, "list_of_orders": [{"order": "the ground state's order (spins opposed in 2/3 of the Mn–Mn pairs at 3.42 Å, none at 5.94 Å, none at 6.33 Å and 2/3 at 6.34 Å)", "energy_meV_per_magnetic_atom": -60}, {"order": "spins opposed in 2/3 of the Mn–Mn pairs at 3.42 Å, none at 5.94 Å, 1/3 at 6.33 Å and 2/3 at 6.34 Å", "energy_meV_per_magnetic_atom": -60}, {"order": "spins opposed in 2/3 of the Mn–Mn pairs at 3.42 Å, 2/3 at 5.94 Å, 1/3 at 6.33 Å and 1/3 at 6.34 Å", "energy_meV_per_magnetic_atom": -60}, {"order": "spins opposed in 2/3 of the Mn–Mn pairs at 3.42 Å, 2/3 at 5.94 Å, 2/3 at 6.33 Å and 2/3 at 6.34 Å", "energy_meV_per_magnetic_atom": -60}, {"order": "parallel spins", "energy_meV_per_magnetic_atom": 0}]}, "structure": {"cell": {"a": 5.915, "c": 12.103}, "sites": [["Mn", "6c", 0.3364, 0, 0], ["Zr", "2a", 0, 0, 0.2163], ["Zr", "4b", "1/3", "2/3", 0.2742], ["O", "2a", 0, 0, 0.0451], ["O", "4b", "1/3", "2/3", 0.4492], ["O", "6c", 0.2926, 0, 0.8168], ["O", "6c", 0.3749, 0, 0.1764]], "relaxed_in": "r²SCAN+U (U = 1.7 eV on Mn)", "starting_structure": "a calculated one from the Alexandria database"}, "ground_state": {"method": "r²SCAN+U", "program": "dft", "energy_above_hull_meV_per_atom": 10}, "notes_on_the_results": {"notes": ["By their coarse meshes of k-points, the list's energies can be several meV off.", "The magnetic order is undecided, since the lowest states are too close to rank with confidence. One of them has opposed spins and no net moment, and the values are for another. Spins are opposed in 2/3 of the Mn–Mn pairs at 3.40 Å and in 2/3 at 3.45 Å.", "No state is clearly lower than this one, of those found from 14 collinear starts. The list's distances and energies, per Mn, are from rougher runs with fewer k-points, on the structure relaxed from parallel spins. With the two compared states relaxed and with the full k-points, this state lies 63 meV per Mn below parallel spins. The gap depends on the order: in r²SCAN+U and on the same k-points, another state, with opposed spins and no net moment, has a gap that is 0.08 eV wider. The list leaves out further states, from −60 up.", "By our own fit to the orders' energies, the Mn–Mn pairs at 3.42 Å favour opposed spins, yet this order has 1/3 of them parallel. So a non-collinear order, which this search leaves out, is likely to be lower."]}}